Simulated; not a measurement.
{"formula": "TaMnRuAl", "space_group": "P4mm", "property": "Bader charges", "method": {"name": "r²SCAN, with Bader's analysis of the density", "program": "our DFT code", "known_error": "In our tests on over 100 crystals, our DFT code's and VASP's mean charges of an element differed by 0.01 e in the median, and by about 0.3 e at most, in perchlorates, where our DFT code's match a calculation with all the electrons."}, "notes": ["A Bader charge is not an oxidation state: in a salt it's usually smaller, and in an alloy it also counts how the atoms share the space.", "Our own script averages the atoms' charges, and gives any maximum of the density on a bond between two like atoms of a non-metal or metalloid to those atoms.", "Electrons between the atoms, as in an electride, count as an atom's unless the density has a maximum there.", "The values leave out spin–orbit coupling.", "The remaining notes are on the crystal's structure and ground state.", "r²SCAN can give a metal moments that are too large, or that the real one lacks, and can choose the wrong order."], "caution": "The crystal's structure or ground state is in some doubt; see the notes after the results.", "structure": {"cell": {"a": 3.094, "c": 6.024}, "sites": [["Ta", "1a", 0, 0, 0], ["Mn", "1b", 0.5, 0.5, 0.2548], ["Ru", "1b", 0.5, 0.5, 0.7417], ["Al", "1a", 0, 0, 0.4986]], "relaxed_in": "r²SCAN", "starting_structure": "a calculated one from the Alexandria database"}, "values": {"mean_charges_e": {"Ta": 0.91, "Mn": -0.48, "Ru": -1.79, "Al": 1.36}, "mean_basin_volumes_Å3": {"Ta": 14.2, "Mn": 14.6, "Ru": 20.7, "Al": 8.2}}, "ground_state": {"method": "r²SCAN", "program": "our DFT code", "energy_above_hull_meV_per_atom": 120, "magnetic_order": "antiferromagnetic"}, "notes_on_the_results": {"notes": ["The remaining notes are on the crystal's structure and ground state.", "In its magnetic order, a distortion strains the crystal by up to 0.4%, which is averaged out in the structure that is given."]}, "run_times": {"this_property": ["Our DFT code, r²SCAN single point with Bader charges (8 atoms, 2,048 k-points, spin-polarised): 8.9 min on 16 vCPUs (Intel Xeon)."]}}